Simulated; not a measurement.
{"formula": "In2SnSe4", "space_group": "P-42m", "property": "Bader charges", "method": {"name": "r²SCAN+rVV10, with Bader's analysis of the density", "program": "our DFT code", "known_error": "In our tests on over 100 crystals, our DFT code's and VASP's mean charges of an element differed by 0.01 e in the median, and by about 0.3 e at most, in perchlorates, where our DFT code's match a calculation with all the electrons."}, "notes": ["A Bader charge is not an oxidation state: in a salt it's usually smaller, and in an alloy it also counts how the atoms share the space.", "Our own script averages the atoms' charges, and gives any maximum of the density on a bond between two like atoms of a non-metal or metalloid to those atoms.", "The values leave out spin–orbit coupling.", "The remaining notes are on the crystal's structure and ground state.", "With spin–orbit coupling a gap in r²SCAN+rVV10 is usually too narrow, so it needn't be nearer the real one than the gap without."], "caution": "The crystal's structure or ground state is in some doubt; see the notes after the results.", "structure": {"cell": {"a": 5.786, "c": 6.776}, "sites": [["In", "2e", 0.5, 0, 0], ["Sn", "1b", 0.5, 0.5, 0.5], ["Se", "4n", 0.2235, 0.2235, 0.2366]], "relaxed_in": "r²SCAN+rVV10", "starting_structure": "a calculated one from the Alexandria database"}, "values": {"mean_charges_e": {"In": 1.12, "Sn": 0.92, "Se": -0.79}, "mean_basin_volumes_Å3": {"In": 21.5, "Sn": 31.0, "Se": 38.2}}, "ground_state": {"method": "r²SCAN+rVV10", "program": "our DFT code", "energy_above_hull_meV_per_atom": 133, "magnetic_order": "none"}, "notes_on_the_results": {"notes": ["The remaining notes are on the crystal's structure and ground state.", "Another structure of this formula, one from Alexandria in space group C2/m, lies 95 meV per atom below the crystal.", "In r²SCAN+rVV10, a gap as narrow as this crystal's is often half the real one, or less."]}, "run_times": {"this_property": ["Our DFT code, r²SCAN+rVV10 single point with Bader charges (7 atoms, 192 k-points): 33 s on 4 vCPUs (Intel Xeon)."]}}